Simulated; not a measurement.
{"material": "amorphous Si₉₂Al₈ oxide", "family": "silicate glasses and oxynitrides", "design": {"base": "Si", "second": "Al", "second_percent": 8, "third": null, "third_percent": 0, "fourth": null, "fourth_percent": 0, "nitrogen": 0}, "nominal_atomic_percent": {"Al": 2.7, "O": 66.22, "Si": 31.08}, "method": "One cell of this glass, which learned potentials quenched from the melt and DFT then relaxed. One cell's values scatter about the glass's. Springs kept the hot anions from pairing. So fast a quench leaves more disorder than a real glass has, and the composition may really crystallise or unmix. VASP then calculated the cells in r²SCAN+rVV10 at one k-point, without spin. A cell counts as relaxed if no force is over 0.15 eV/Å. A learned potential proposes how the ions follow a strain or a field, and directions in which it slides are pinned. That can leave one cell's modulus a fifth too high. The moduli are Voigt's averages, an upper bound. Neighbours are counted within 1.32 times the cation's usual distance to its three nearest anions, and their means are over the cations. The mean bond length averages each kind of bond's median. The formation energy is from the elements' crystals and molecules, whose runs had their own cutoff and k-meshes, with no correction. The electrons' responses are plain r²SCAN's. The spectrum is of independent electrons on a finer mesh, with the empty bands raised by HSE06's shift. Tauc's line is fitted where α is 30,000 to 200,000 per cm, and no gap is given where it ends well below the cells' lowest transitions. The index is at 633 nm, from ε∞ in a finite field, with that spectrum's dispersion.", "check_against_measurements": {"summary": "Against measurements on dense films and bulk glasses of oxides and oxynitrides, this method's mean error, and its root-mean-square error in a change, were: density 1% low and 5% (45 cases); Young's modulus 18% low and 21% (29 cases); index 1% high and 3% (34 cases); dielectric constant κ 3% low and 37% (76 cases); Tauc gap 13% low and 23% (31 cases, and 1 with no value). Over amorphous materials of all sorts, they were 1% high and 2% for 50 bond lengths, and 1% high and 13% for 53 coordination numbers. No formation energy or thermal conductivity was compared.", "properties": {"density": {"bar": "met", "least_change_taken_as_resolved": "12%"}, "Young's modulus": {"bar": "missed, with an error in a change of 21% (23% among films), against a bar of 11% and 64% for predicting no change", "least_change_taken_as_resolved": "26%"}, "refractive index": {"bar": "missed, with an error in a change of 4.1% among films, against a bar of 3.5% and 19% for predicting no change", "least_change_taken_as_resolved": "7%"}, "dielectric constant κ": {"bar": "missed, with an error in a change of 37% (45% among films), against a bar of 15% and 90% for predicting no change", "least_change_taken_as_resolved": "57%"}, "Tauc gap": {"bar": "missed, with an error in a change of 23%, against a bar of 9% and 39% for predicting no change", "least_change_taken_as_resolved": "26%"}, "mean bond length": {"bar": "missed, with an error in a change of 2.7% among films, against a bar of 2% and 22% for predicting no change", "least_change_taken_as_resolved": "4%"}, "mean coordination number": {"bar": "missed, with an error in a change of 13% (15% among films), against a bar of 10% and 69% for predicting no change", "least_change_taken_as_resolved": "17%"}}}, "atoms_in_the_cell": {"Al": 2, "O": 67, "Si": 32}, "density_g_per_cm3": 2.115, "youngs_modulus_gpa": 70.907, "mean_coordination": 4.029, "mean_bond_length_angstrom": 1.63, "formation_energy_ev_per_atom": -2.955, "static_dielectric_constant": 3.79, "refractive_index": 1.442, "tauc_gap_ev": 7.667, "bulk_modulus_gpa": 43.314, "shear_modulus_gpa": 28.891, "electronic_dielectric_constant": 2.06, "hse06_gap_between_levels_at_gamma_ev": 7.062, "failures": [], "structure_from_the_learned_potential": {"cubic_cell_side_angstrom": 11.691, "positions_angstrom": {"Al": [[9.055, 9.46, 1.911], [9.509, 5.783, 4.443]], "O": [[0.637, 0.864, 8.574], [9.656, 4.595, 10.377], [9.185, 4.017, 7.717], [11.087, 6.798, 4.476], [8.188, 8.473, 0.771], [0.881, 7.318, 6.328], [7.53, 3.537, 0.974], [1.923, 9.181, 8.032], [7.563, 1.422, 3.462], [6.559, 5.51, 2.375], [4.02, 1.364, 5.746], [2.141, 6.405, 11.269], [0.396, 9.477, 4.361], [5.408, 9.806, 0.18], [1.983, 5.903, 2.054], [6.32, 7.294, 9.435], [7.726, 8.337, 7.351], [3.467, 8.781, 10.222], [10.636, 2.113, 6.519], [6.126, 3.505, 3.92], [3.504, 7.469, 6.593], [9.977, 8.789, 5.81], [1.599, 0.108, 5.158], [11.647, 3.252, 8.527], [1.032, 10.442, 0.875], [4.215, 5.714, 9.732], [3.231, 7.369, 3.93], [8.956, 4.769, 3.168], [4.976, 7.249, 0.025], [2.802, 9.55, 5.362], [2.212, 11.003, 9.955], [3.167, 8.94, 1.133], [8.364, 6.853, 5.19], [2.05, 6.812, 8.677], [2.849, 0.084, 7.538], [11.113, 5.729, 8.615], [5.211, 0.259, 10.54], [1.084, 4.901, 6.85], [5.231, 8.772, 4.993], [7.635, 9.528, 5.114], [8.533, 3.184, 5.26], [8.485, 8.769, 9.808], [2.405, 10.623, 3.046], [3.204, 1.699, 9.58], [10.312, 9.544, 0.228], [8.336, 10.94, 2.282], [10.128, 7.163, 10.936], [5.015, 3.708, 1.342], [1.578, 5.374, 4.504], [6.36, 5.137, 11.063], [9.955, 8.672, 3.123], [0.489, 7.847, 1.094], [3.565, 11.53, 0.9], [6.551, 1.812, 5.907], [6.142, 0.425, 1.361], [8.871, 5.767, 0.888], [6.033, 10.978, 3.694], [8.566, 6.307, 8.688], [1.842, 4.517, 9.476], [0.761, 8.932, 10.404], [5.578, 2.756, 10.584], [11.539, 5.368, 0.496], [5.383, 1.396, 8.167], [4.032, 4.97, 3.422], [10.563, 4.765, 5.572], [5.705, 11.066, 6.323], [1.583, 2.196, 6.593]], "Si": [[1.102, 6.368, 0.812], [0.252, 9.188, 0.221], [4.848, 1.584, 9.697], [2.63, 5.871, 9.841], [7.994, 4.868, 1.886], [0.657, 4.692, 8.381], [7.047, 0.089, 2.688], [5.105, 11.391, 0.353], [2.209, 0.554, 8.952], [0.248, 2.049, 7.517], [5.38, 0.958, 6.588], [9.186, 8.445, 11.223], [5.401, 4.421, 2.782], [2.097, 9.43, 9.624], [6.115, 3.703, 0.118], [2.548, 10.413, 1.481], [0.491, 5.842, 5.618], [1.741, 10.347, 4.472], [4.266, 8.682, 11.65], [7.765, 7.687, 8.812], [9.617, 5.117, 8.834], [3.737, 8.249, 5.185], [2.709, 5.897, 3.485], [2.526, 0.939, 6.193], [2.08, 7.71, 7.351], [5.507, 6.355, 10.473], [10.074, 5.654, 11.54], [8.406, 8.318, 5.872], [9.732, 3.458, 6.295], [6.137, 10.116, 5.062], [7.194, 2.499, 4.607], [10.823, 8.486, 4.455]]}}, "structure_relaxed_by_dft": {"cubic_cell_side_angstrom": 11.67, "positions_angstrom": {"Al": [[9.031, 9.435, 1.897], [9.503, 5.773, 4.429]], "O": [[0.632, 0.857, 8.565], [9.63, 4.585, 10.354], [9.169, 4.019, 7.694], [11.069, 6.784, 4.459], [8.16, 8.44, 0.767], [0.874, 7.298, 6.319], [7.528, 3.522, 0.974], [1.913, 9.162, 8.023], [7.565, 1.427, 3.442], [6.554, 5.503, 2.369], [4.016, 1.346, 5.728], [2.132, 6.415, 11.248], [0.406, 9.451, 4.35], [5.403, 9.79, 0.19], [1.976, 5.887, 2.051], [6.297, 7.296, 9.42], [7.698, 8.332, 7.323], [3.472, 8.761, 10.203], [10.622, 2.107, 6.501], [6.112, 3.497, 3.914], [3.501, 7.452, 6.585], [9.967, 8.769, 5.806], [1.576, 0.109, 5.167], [11.612, 3.247, 8.516], [1.018, 10.431, 0.892], [4.21, 5.691, 9.725], [3.201, 7.363, 3.927], [8.952, 4.75, 3.163], [4.965, 7.226, 0.04], [2.805, 9.542, 5.367], [2.213, 10.983, 9.952], [3.153, 8.926, 1.133], [8.357, 6.835, 5.179], [2.047, 6.787, 8.661], [2.846, 0.078, 7.534], [11.092, 5.729, 8.599], [5.193, 0.257, 10.511], [1.088, 4.881, 6.845], [5.227, 8.751, 4.964], [7.633, 9.514, 5.079], [8.52, 3.189, 5.245], [8.47, 8.766, 9.78], [2.417, 10.613, 3.053], [3.193, 1.709, 9.566], [10.282, 9.525, 0.237], [8.31, 10.918, 2.248], [10.109, 7.151, 10.906], [5.011, 3.705, 1.332], [1.573, 5.344, 4.495], [6.369, 5.13, 11.039], [9.931, 8.657, 3.115], [0.477, 7.835, 1.109], [3.556, 11.517, 0.896], [6.551, 1.794, 5.888], [6.127, 0.451, 1.348], [8.857, 5.76, 0.887], [6.018, 10.972, 3.679], [8.538, 6.306, 8.668], [1.832, 4.499, 9.478], [0.759, 8.914, 10.397], [5.576, 2.751, 10.559], [11.521, 5.354, 0.49], [5.37, 1.391, 8.144], [4.029, 4.97, 3.418], [10.556, 4.759, 5.562], [5.705, 11.03, 6.314], [1.594, 2.2, 6.603]], "Si": [[1.097, 6.359, 0.813], [0.244, 9.175, 0.233], [4.837, 1.585, 9.673], [2.625, 5.854, 9.831], [7.987, 4.853, 1.883], [0.655, 4.684, 8.375], [7.034, 0.1, 2.669], [5.096, 11.377, 0.349], [2.204, 0.554, 8.948], [0.246, 2.043, 7.51], [5.377, 0.945, 6.571], [9.159, 8.428, 11.197], [5.392, 4.415, 2.776], [2.096, 9.411, 9.613], [6.116, 3.695, 0.111], [2.539, 10.403, 1.486], [0.489, 5.818, 5.61], [1.741, 10.333, 4.473], [4.262, 8.664, 11.639], [7.738, 7.688, 8.788], [9.592, 5.119, 8.815], [3.731, 8.235, 5.178], [2.699, 5.883, 3.481], [2.523, 0.935, 6.188], [2.074, 7.692, 7.34], [5.5, 6.344, 10.458], [10.056, 5.643, 11.517], [8.392, 8.306, 5.853], [9.72, 3.452, 6.278], [6.13, 10.097, 5.038], [7.187, 2.494, 4.593], [10.807, 8.469, 4.443]]}}, "run_times": ["melt and quench on the learned potential PET-MAD-S 1.6 (with VASP's single points, to correct its pressure), 6 runs (98 to 101 atoms): 4,566 to 6,691 s each on 4 vCPUs (AMD EPYC).", "r²SCAN+rVV10 relaxation in VASP, 6 runs (98 to 101 atoms): 237 to 413 s each on 16 vCPUs (AMD EPYC, Intel Xeon).", "r²SCAN response to a field in VASP, 4 runs (98 to 101 atoms): 972 to 2,317 s each on 16 vCPUs (AMD EPYC).", "r²SCAN response to a field in VASP (again, by damped steps, as the Born charges had missed their sum rule), 4 runs (98 to 101 atoms): 1,485 to 3,186 s each on 16 vCPUs (AMD EPYC).", "r²SCAN+rVV10 force constants in VASP, 4 runs (98 to 101 atoms): 339 to 681 s each on 16 vCPUs (AMD EPYC, Intel Xeon).", "r²SCAN+rVV10 elastic constants in VASP, 6 runs (98 to 101 atoms): 630 to 1,342 s each on 16 vCPUs (AMD EPYC, Intel Xeon).", "HSE06 levels in VASP, 4 runs (98 to 101 atoms): 115 to 207 s each on 16 vCPUs (AMD EPYC).", "r²SCAN optical spectrum in VASP, 4 runs (98 to 101 atoms): 418 to 1,076 s each on 16 vCPUs (AMD EPYC)."]}